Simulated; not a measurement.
{"formula": "Sr2ZnPdO5", "space_group": "Cmc2_1", "property": "effective masses", "method": {"name": "r²SCAN without spin–orbit coupling or phonons, as the bare bands' conductivity masses, averaged over each edge's carriers at 300 K", "program": "The DFT code and BoltzTraP2 26.3.1"}, "notes": ["A carrier's mass is the harmonic mean over directions.", "The distance to the next band is the least at one k-point, among the states within 0.1 eV of the edge.", "Coordinates of k are in the reciprocal axes of the conventional cell.", "The remaining notes are on the crystal's structure and ground state.", "The gap of an oxide of Zn, Cd, In or tetravalent Sn in r²SCAN is often half the real one."], "caution": "Some of these results are doubtful; see the notes after them.", "structure": {"cell": {"a": 3.28, "b": 14.184, "c": 10.296}, "sites": [["Sr", "4a", 0, 0.0998, 0], ["Sr", "4a", 0, 0.1297, 0.3717], ["Zn", "4a", 0, 0.4496, 0.2193], ["Pd", "4a", 0, 0.2174, 0.6521], ["O", "4a", 0, 0.0723, 0.6232], ["O", "4a", 0, 0.2745, 0.0289], ["O", "4a", 0, 0.2989, 0.2735], ["O", "4a", 0, 0.358, 0.678], ["O", "4a", 0, 0.4989, 0.3881]], "relaxed_in": "r²SCAN", "starting_structure": "a calculated one from the Alexandria database"}, "values": {"electron_mass_mₑ": 1.2, "electron_masses_by_direction_mₑ": {"along a": 0.67, "along c": 1.1, "along b": 36}, "electron_density_of_states_mass_mₑ": 3.3, "effective_density_of_conduction_states_at_300_K_per_cm3": 1.5e+20, "conduction_bottom_at": "near k = (0.36, 0.89, 0)", "distance_to_the_next_conduction_band_eV": 0.32, "hole_mass_mₑ": 2.4, "hole_masses_by_direction_mₑ": {"along a": 1.8, "along c": 2.8, "along b": 3.0}, "hole_density_of_states_mass_mₑ": 2.7, "effective_density_of_valence_states_at_300_K_per_cm3": 1.1e+20, "valence_top_at": "zone-boundary point k = (0, 1, 0)", "distance_to_the_next_valence_band_eV": 0.02}, "ground_state": {"method": "r²SCAN", "program": "dft", "energy_above_hull_meV_per_atom": 63, "magnetic_order": "none"}, "notes_on_the_results": {"notes": ["The gap of these bands, 0.69 eV, is well under HSE06's with spin–orbit coupling, 1.92, so their edges may be other states than the real ones, or have other shapes."], "on_the_method": {"known_error": "These bands' gap is far from HSE06's, which our tests don't cover, and a light band's mass can then be off by a factor of two or more."}}, "run_times": {"this_property": ["r²SCAN single point with band energies, 5 runs (18 atoms, 120 k-points): from 20 s (bands at 54 k-points) to 32 s (bands at 320 k-points) on 16 vCPUs (AMD EPYC), summing to 2.3 min.", "r²SCAN single point with band energies, 2 runs (18 atoms, 120 k-points): 29 s (bands at 1 k-point) and 32 s (bands at 10 k-points) on 4 vCPUs (AMD EPYC).", "BoltzTraP2, band interpolation and Boltzmann transport (18 atoms, 7 bands, 553 irreducible k-points): 24 s on 4 vCPUs (AMD EPYC).", "Together these used 42 vCPU-minutes."]}}